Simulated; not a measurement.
{"formula": "BaWTeO5F2", "space_group": "P2_1/c", "property": "orbital make-up of the electronic states", "method": {"name": "r²SCAN, with Löwdin's projections of the states", "program": "our DFT code", "known_error": "In our tests on 61 crystals, our DFT code and VASP agreed within 0.05 eV on a centre and 1 point on a share nine times in ten, but another choice of orbitals often changes a share by 10 to 60% of itself, and typically moves a centre by 0.1 eV, or by 0.3 for an early metal's d and 0.7 for a metal's p."}, "notes": ["Our DFT code projects the states on free atoms' orbitals, made orthogonal by Löwdin's method, and our own script averages over energy, so counts and shares are approximate.", "A shell's centre is the mean energy of the middle 80% of its filled states, over all its element's atoms, and its marks are the means around their 10% and 90% points. Its count includes its share of the bonds, so a formally empty shell has one too.", "What a shell has below the lowest energy that is counted, as in the 2s bands of N, O and F, is left out, so its count can be short.", "Energies are from the valence-band top, and states are counted down to −12 eV, or −17 for Ba 5p and Te 5s. A shell may have gaps between its marks, so its centre is a mean and needn't be a level. Weight in a distant band can pull a mark far out, and the centre too.", "The shares of the highest filled and the lowest empty state are means over any states that are degenerate with them. Those within 0.3 eV can differ, since a flatter band nearby can outweigh that state.", "The rest of the states lies in shells that aren't named, such as most elements' outer s, or in no orbital, as between the atoms. Most metals' empty p shells aren't projected on, so their neighbours' counts and shares take in part of that weight.", "The empty d shell of Ba is projected on for the shares, and not for the counts.", "The d shell of Ba is wide enough to take in part of the neighbours' states, so its weight in the filled states can be too high.", "These states are calculated without spin–orbit coupling, which would split Ba 5p, Te 5p and W 5d.", "The remaining notes are on the crystal's structure and ground state.", "In a wide-gap oxide of Ti, V, Nb, Ta, Mo or W, the gap in r²SCAN is typically 0 to 15% below the measured edge of absorption, by our tests."], "values": {"filled_shells": {"Ba 5p": {"electrons_per_atom": 5.9, "centre_eV": -10.19, "lower_mark_eV": -10.3, "upper_mark_eV": -9.4}, "W 5d": {"electrons_per_atom": 3.1, "centre_eV": -4.15, "lower_mark_eV": -5.5, "upper_mark_eV": -2.1}, "Te 5s": {"electrons_per_atom": 1.4, "centre_eV": -7.83, "lower_mark_eV": -10.7, "upper_mark_eV": -0.4}, "Te 5p": {"electrons_per_atom": 1.8, "centre_eV": -4.13, "lower_mark_eV": -6.0, "upper_mark_eV": -0.6}, "O 2p": {"electrons_per_atom": 4.9, "centre_eV": -2.44, "lower_mark_eV": -5.4, "upper_mark_eV": -0.8}, "F 2p": {"electrons_per_atom": 5.7, "centre_eV": -3.03, "lower_mark_eV": -4.7, "upper_mark_eV": -1.8}}, "shares_within_0.3_eV_of_the_valence_band_top_percent": {"O 2p": 61, "Te 5p": 15, "Te 5s": 12, "F 2p": 5, "W 5d": 2, "Ba 5d": 1, "the rest": 3}, "shares_within_0.3_eV_of_the_conduction_band_bottom_percent": {"W 5d": 54, "O 2p": 19, "Te 5p": 16, "F 2p": 2, "Ba 5d": 1, "the rest": 7}, "shares_of_the_highest_filled_state_percent": {"O 2p": 59, "Te 5p": 18, "Te 5s": 13, "F 2p": 4, "W 5d": 1, "Ba 5d": 1, "the rest": 3}, "shares_of_the_lowest_empty_state_percent": {"W 5d": 58, "O 2p": 19, "Te 5p": 13, "F 2p": 3, "Ba 5d": 1, "the rest": 7}}, "structure": {"cell": {"a": 5.488, "b": 9.968, "c": 12.33, "beta": 115.14}, "sites": [["Ba", "4e", 0.0793, 0.044, 0.3378], ["W", "4e", 0.3875, 0.2349, 0.641], ["Te", "4e", 0.4287, 0.6114, 0.5714], ["O", "4e", 0.2657, 0.736, 0.7684], ["O", "4e", 0.2885, 0.0984, 0.15], ["O", "4e", 0.2925, 0.1617, 0.7588], ["O", "4e", 0.2897, 0.5147, 0.408], ["O", "4e", 0.4083, 0.2495, 0.9852], ["F", "4e", 0.0002, 0.6715, 0.9718], ["F", "4e", 0.4163, 0.0309, 0.5999]], "relaxed_in": "r²SCAN", "starting_structure": "a measured one from the Crystallography Open Database"}, "ground_state": {"method": "r²SCAN", "program": "our DFT code", "energy_above_hull_meV_per_atom": 0, "magnetic_order": "none"}, "notes_on_the_results": {"notes": ["The highest energy at which Ba 5p holds most of the states is −9.94 eV, and the next band begins 0.90 eV above that."]}, "run_times": {"this_property": ["Our DFT code, r²SCAN single point with density of states, 2 runs (40 atoms, 45 k-points, 300-point k-mesh for the density of states): 1.9 to 2.5 min each on 16 vCPUs (AMD EPYC).", "Of these, the runs added for the analysis of the shells (methods run: r²SCAN) used 30 vCPU-minutes.", "Of these, the runs added for the analysis of the band edges (methods run: r²SCAN) used 40 vCPU-minutes.", "A calculation may also rest on runs that weren't added for it."]}}